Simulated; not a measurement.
{"series": "Adatoms on Pd(111)", "what_changes": "the adatom", "about": "These values are gathered from the members' own records, and the series may have further members that aren't given here. A pair of members is compared in the methods that have both. The methods disagree on it if two put it in opposite orders, each by more than any stated margin, and it's otherwise too close to tell if one is within that margin. Signs are counted likewise. A percentage is null where the mean size is within the margin. Agreement between methods doesn't show that they're right.", "quantities": [{"quantity": "barrier for hopping, in the easiest direction, in eV", "methods_and_checks": ["Plane-wave PAW in the DFT code. Sites and paths were searched on a learned potential that was corrected to each member's first method, and were converged in every semilocal one, while any hybrid's values are single points. A barrier for hopping is the highest saddle on the lowest route that was found from the adatom's lowest site to a copy of it, less that site's energy. On flat faces, mostly of metals, r²SCAN+rVV10's barriers have a median error of 26% against 87 measurements, which misses our mark of 20%."], "members": [{"member": "H", "note": "Its own record lists a doubt.", "PBEsol": 0.168, "r²SCAN+rVV10": 0.156, "RPBE": 0.148}, {"member": "B", "note": "Its own record lists a doubt.", "PBEsol": 0.393, "r²SCAN+rVV10": 0.394, "RPBE": 0.312}, {"member": "C", "note": "Its own record lists a doubt.", "PBEsol": 0.65, "r²SCAN+rVV10": 0.645, "RPBE": 0.601}, {"member": "O", "note": "Its own record lists a doubt.", "PBEsol": 0.609, "r²SCAN+rVV10": 0.543, "RPBE": 0.486}, {"member": "F", "note": "Its own record lists a doubt.", "PBEsol": 0.186, "r²SCAN+rVV10": 0.179, "RPBE": 0.13}, {"member": "Na", "note": "Its own record lists a doubt.", "PBEsol": 0.019, "r²SCAN+rVV10": 0.02, "RPBE": 0.019}, {"member": "Mg", "note": "Its own record lists a doubt.", "PBEsol": 0.087, "r²SCAN+rVV10": 0.091, "RPBE": 0.077}, {"member": "Al", "note": "Its own record lists a doubt.", "PBEsol": 0.175, "r²SCAN+rVV10": 0.179, "RPBE": 0.154}, {"member": "Si", "note": "Its own record lists a doubt.", "PBEsol": 0.253, "r²SCAN+rVV10": 0.256, "RPBE": 0.219}, {"member": "P", "note": "Its own record lists a doubt.", "PBEsol": 0.292, "r²SCAN+rVV10": 0.291, "RPBE": 0.251}, {"member": "S", "note": "Its own record lists a doubt.", "PBEsol": 0.394, "r²SCAN+rVV10": 0.379, "RPBE": 0.355}, {"member": "Cl", "note": "Its own record lists a doubt.", "PBEsol": 0.215, "r²SCAN+rVV10": 0.182, "RPBE": 0.133}, {"member": "Ti", "note": "Its own record lists a doubt.", "PBEsol": 0.179, "r²SCAN+rVV10": 0.16, "RPBE": 0.127}, {"member": "V", "note": "Its own record lists a doubt.", "PBEsol": 0.202, "r²SCAN+rVV10": 0.123, "RPBE": 0.146}, {"member": "Cr", "note": "Its own record lists a doubt.", "PBEsol": 0.08, "r²SCAN+rVV10": 0.08, "RPBE": 0.071}, {"member": "Mn", "note": "Its own record lists a doubt.", "PBEsol": 0.102, "r²SCAN+rVV10": 0.117, "RPBE": 0.106}, {"member": "Fe", "note": "Its own record lists a doubt.", "PBEsol": 0.165, "r²SCAN+rVV10": 0.141, "RPBE": 0.134}, {"member": "Co", "note": "Its own record lists a doubt.", "PBEsol": 0.168, "r²SCAN+rVV10": 0.122, "RPBE": 0.119}, {"member": "Ni", "note": "Its own record lists a doubt.", "PBEsol": 0.147, "r²SCAN+rVV10": 0.173, "RPBE": 0.134}, {"member": "Cu", "note": "Its own record lists a doubt.", "PBEsol": 0.13, "r²SCAN+rVV10": 0.127, "RPBE": 0.107}, {"member": "Zn", "note": "Its own record lists a doubt.", "PBEsol": 0.129, "r²SCAN+rVV10": 0.131, "RPBE": 0.107}, {"member": "Ga", "note": "Its own record lists a doubt.", "PBEsol": 0.168, "r²SCAN+rVV10": 0.177, "RPBE": 0.145}, {"member": "Ge", "note": "Its own record lists a doubt.", "PBEsol": 0.217, "r²SCAN+rVV10": 0.223, "RPBE": 0.198}, {"member": "Y", "note": "Its own record lists a doubt.", "PBEsol": 0.115, "r²SCAN+rVV10": 0.105, "RPBE": 0.091}, {"member": "Zr", "note": "Its own record lists a doubt.", "PBEsol": 0.139, "r²SCAN+rVV10": 0.12, "RPBE": 0.098}, {"member": "Nb", "note": "Its own record lists a doubt.", "PBEsol": 0.106, "r²SCAN+rVV10": 0.086, "RPBE": 0.067}, {"member": "Mo", "note": "Its own record lists a doubt.", "PBEsol": 0.103, "r²SCAN+rVV10": 0.079, "RPBE": 0.072}, {"member": "Ru", "note": "Its own record lists a doubt.", "PBEsol": 0.098, "r²SCAN+rVV10": 0.112, "RPBE": 0.11}, {"member": "Rh", "note": "Its own record lists a doubt.", "PBEsol": 0.1, "r²SCAN+rVV10": 0.071, "RPBE": 0.094}, {"member": "Pd", "note": "Its own record lists a doubt.", "PBEsol": 0.139, "r²SCAN+rVV10": 0.127, "RPBE": 0.105}, {"member": "Ag", "note": "Its own record lists a doubt.", "PBEsol": 0.093, "r²SCAN+rVV10": 0.087, "RPBE": 0.072}, {"member": "In", "note": "Its own record lists a doubt.", "PBEsol": 0.104, "r²SCAN+rVV10": 0.105, "RPBE": 0.084}, {"member": "Sn", "note": "Its own record lists a doubt.", "PBEsol": 0.137, "r²SCAN+rVV10": 0.14, "RPBE": 0.123}, {"member": "Sb", "note": "Its own record lists a doubt.", "PBEsol": 0.14, "r²SCAN+rVV10": 0.138, "RPBE": 0.12}, {"member": "Hf", "note": "Its own record lists a doubt.", "PBEsol": 0.126, "r²SCAN+rVV10": 0.104, "RPBE": 0.085}, {"member": "Ta", "note": "Its own record lists a doubt.", "PBEsol": 0.078, "r²SCAN+rVV10": 0.074, "RPBE": 0.096}, {"member": "W", "note": "Its own record lists a doubt.", "PBEsol": 0.06, "r²SCAN+rVV10": 0.086, "RPBE": 0.102}, {"member": "Re", "note": "Its own record lists a doubt.", "PBEsol": 0.081, "r²SCAN+rVV10": 0.085, "RPBE": 0.062}, {"member": "Os", "note": "Its own record lists a doubt.", "PBEsol": 0.094, "r²SCAN+rVV10": 0.13, "RPBE": 0.092}, {"member": "Ir", "note": "Its own record lists a doubt.", "PBEsol": 0.111, "r²SCAN+rVV10": 0.12, "RPBE": 0.108}, {"member": "Pt", "note": "Its own record lists a doubt.", "PBEsol": 0.175, "r²SCAN+rVV10": 0.156, "RPBE": 0.136}, {"member": "Au", "note": "Its own record lists a doubt.", "PBEsol": 0.137, "r²SCAN+rVV10": 0.132, "RPBE": 0.11}, {"member": "Pb", "note": "Its own record lists a doubt.", "PBEsol": 0.111, "r²SCAN+rVV10": 0.112, "RPBE": 0.098}, {"member": "Bi", "note": "Its own record lists a doubt.", "PBEsol": 0.119, "r²SCAN+rVV10": 0.119, "RPBE": 0.104}], "agreement": {"margin": 0.02, "all methods": {"on_each_member's_sign": {"agree": 43, "disagree": 0, "too_close_to_tell": 1}, "on_each_pair's_order": {"agree": 593, "disagree": 19, "too_close_to_tell": 334}}, "r²SCAN+rVV10 against PBEsol": {"on_each_member's_sign": {"agree": 43, "disagree": 0, "too_close_to_tell": 1}, "on_each_pair's_order": {"agree": 652, "disagree": 9, "too_close_to_tell": 285}, "mean_difference": -0.0072, "mean_absolute_difference_as_percent_of_the_mean_size": 8.6, "mean_absolute_difference_in_changes_between_members_as_percent_of_their_mean_size": 19.7}, "RPBE against PBEsol": {"on_each_member's_sign": {"agree": 43, "disagree": 0, "too_close_to_tell": 1}, "on_each_pair's_order": {"agree": 628, "disagree": 10, "too_close_to_tell": 308}, "mean_difference": -0.027, "mean_absolute_difference_as_percent_of_the_mean_size": 17.9, "mean_absolute_difference_in_changes_between_members_as_percent_of_their_mean_size": 25.9}}}, {"quantity": "adsorption energy, in eV", "methods_and_checks": ["Plane-wave PAW in the DFT code. Sites and paths were searched on a learned potential that was corrected to each member's first method, and were converged in every semilocal one, while any hybrid's values are single points. An adsorption energy is from the clean slab and the free atom, and is negative where the atom binds. Against 26 measured adsorption energies of metal atoms, nearly all on metals, r²SCAN+rVV10's median error is 26% (0.53 eV; always guessing the measured median gives 15%), and it binds too strongly in 21. That misses our mark of 10%."], "members": [{"member": "H", "note": "Its own record lists a doubt.", "PBEsol": -3.157, "r²SCAN+rVV10": -3.018, "RPBE": -2.748}, {"member": "B", "note": "Its own record lists a doubt.", "PBEsol": -6.991, "r²SCAN+rVV10": -6.598, "RPBE": -6.09}, {"member": "C", "note": "Its own record lists a doubt.", "PBEsol": -7.68, "r²SCAN+rVV10": -6.939, "RPBE": -6.661}, {"member": "O", "note": "Its own record lists a doubt.", "PBEsol": -5.032, "r²SCAN+rVV10": -4.28, "RPBE": -3.968}, {"member": "F", "note": "Its own record lists a doubt.", "PBEsol": -3.548, "r²SCAN+rVV10": -3.388, "RPBE": -2.96}, {"member": "Na", "note": "Its own record lists a doubt.", "PBEsol": -2.716, "r²SCAN+rVV10": -2.741, "RPBE": -2.254}, {"member": "Mg", "note": "Its own record lists a doubt.", "PBEsol": -3.016, "r²SCAN+rVV10": -3.067, "RPBE": -2.303}, {"member": "Al", "note": "Its own record lists a doubt.", "PBEsol": -5.108, "r²SCAN+rVV10": -4.999, "RPBE": -4.233}, {"member": "Si", "note": "Its own record lists a doubt.", "PBEsol": -6.478, "r²SCAN+rVV10": -6.17, "RPBE": -5.468}, {"member": "P", "note": "Its own record lists a doubt.", "PBEsol": -5.991, "r²SCAN+rVV10": -5.495, "RPBE": -4.91}, {"member": "S", "note": "Its own record lists a doubt.", "PBEsol": -5.676, "r²SCAN+rVV10": -5.189, "RPBE": -4.55}, {"member": "Cl", "note": "Its own record lists a doubt.", "PBEsol": -3.568, "r²SCAN+rVV10": -3.461, "RPBE": -2.75}, {"member": "Ti", "note": "Its own record lists a doubt.", "PBEsol": -6.948, "r²SCAN+rVV10": -5.9, "RPBE": -5.674}, {"member": "V", "note": "Its own record lists a doubt.", "PBEsol": -5.389, "r²SCAN+rVV10": -4.432, "RPBE": -4.203}, {"member": "Cr", "note": "Its own record lists a doubt.", "PBEsol": -3.444, "r²SCAN+rVV10": -3.113, "RPBE": -2.633}, {"member": "Mn", "note": "Its own record lists a doubt.", "PBEsol": -4.05, "r²SCAN+rVV10": -3.829, "RPBE": -3.131}, {"member": "Fe", "note": "Its own record lists a doubt.", "PBEsol": -4.646, "r²SCAN+rVV10": -4.224, "RPBE": -3.506}, {"member": "Co", "note": "Its own record lists a doubt.", "PBEsol": -4.21, "r²SCAN+rVV10": -3.776, "RPBE": -3.05}, {"member": "Ni", "note": "Its own record lists a doubt.", "PBEsol": -4.039, "r²SCAN+rVV10": -3.79, "RPBE": -3.016}, {"member": "Cu", "note": "Its own record lists a doubt.", "PBEsol": -3.313, "r²SCAN+rVV10": -3.349, "RPBE": -2.462}, {"member": "Zn", "note": "Its own record lists a doubt.", "PBEsol": -2.216, "r²SCAN+rVV10": -2.293, "RPBE": -1.41}, {"member": "Ga", "note": "Its own record lists a doubt.", "PBEsol": -4.478, "r²SCAN+rVV10": -4.371, "RPBE": -3.539}, {"member": "Ge", "note": "Its own record lists a doubt.", "PBEsol": -5.775, "r²SCAN+rVV10": -5.512, "RPBE": -4.716}, {"member": "Y", "note": "Its own record lists a doubt.", "PBEsol": -7.171, "r²SCAN+rVV10": -6.865, "RPBE": -5.945}, {"member": "Zr", "note": "Its own record lists a doubt.", "PBEsol": -8.151, "r²SCAN+rVV10": -7.26, "RPBE": -6.746}, {"member": "Nb", "note": "Its own record lists a doubt.", "PBEsol": -7.08, "r²SCAN+rVV10": -5.998, "RPBE": -5.647}, {"member": "Mo", "note": "Its own record lists a doubt.", "PBEsol": -4.704, "r²SCAN+rVV10": -3.509, "RPBE": -3.292}, {"member": "Ru", "note": "Its own record lists a doubt.", "PBEsol": -4.787, "r²SCAN+rVV10": -4.27, "RPBE": -3.524}, {"member": "Rh", "note": "Its own record lists a doubt.", "PBEsol": -4.362, "r²SCAN+rVV10": -3.737, "RPBE": -3.132}, {"member": "Pd", "note": "Its own record lists a doubt.", "PBEsol": -3.278, "r²SCAN+rVV10": -3.33, "RPBE": -2.254}, {"member": "Ag", "note": "Its own record lists a doubt.", "PBEsol": -2.724, "r²SCAN+rVV10": -2.821, "RPBE": -1.909}, {"member": "In", "note": "Its own record lists a doubt.", "PBEsol": -4.086, "r²SCAN+rVV10": -4.03, "RPBE": -3.165}, {"member": "Sn", "note": "Its own record lists a doubt.", "PBEsol": -5.32, "r²SCAN+rVV10": -5.13, "RPBE": -4.272}, {"member": "Sb", "note": "Its own record lists a doubt.", "PBEsol": -5.043, "r²SCAN+rVV10": -4.687, "RPBE": -3.922}, {"member": "Hf", "note": "Its own record lists a doubt.", "PBEsol": -8.259, "r²SCAN+rVV10": -7.753, "RPBE": -6.83}, {"member": "Ta", "note": "Its own record lists a doubt.", "PBEsol": -8.183, "r²SCAN+rVV10": -7.347, "RPBE": -6.661}, {"member": "W", "note": "Its own record lists a doubt.", "PBEsol": -6.299, "r²SCAN+rVV10": -5.214, "RPBE": -4.876}, {"member": "Re", "note": "Its own record lists a doubt.", "PBEsol": -4.988, "r²SCAN+rVV10": -4.273, "RPBE": -3.531}, {"member": "Os", "note": "Its own record lists a doubt.", "PBEsol": -5.395, "r²SCAN+rVV10": -4.874, "RPBE": -4.026}, {"member": "Ir", "note": "Its own record lists a doubt.", "PBEsol": -5.146, "r²SCAN+rVV10": -4.542, "RPBE": -3.794}, {"member": "Pt", "note": "Its own record lists a doubt.", "PBEsol": -4.662, "r²SCAN+rVV10": -4.405, "RPBE": -3.455}, {"member": "Au", "note": "Its own record lists a doubt.", "PBEsol": -3.155, "r²SCAN+rVV10": -3.272, "RPBE": -2.239}, {"member": "Pb", "note": "Its own record lists a doubt.", "PBEsol": -4.962, "r²SCAN+rVV10": -4.758, "RPBE": -3.944}, {"member": "Bi", "note": "Its own record lists a doubt.", "PBEsol": -4.701, "r²SCAN+rVV10": -4.287, "RPBE": -3.598}], "agreement": {"margin": 0.02, "all methods": {"on_each_member's_sign": {"agree": 44, "disagree": 0}, "on_each_pair's_order": {"agree": 868, "disagree": 63, "too_close_to_tell": 15}}, "r²SCAN+rVV10 against PBEsol": {"on_each_member's_sign": {"agree": 44, "disagree": 0}, "on_each_pair's_order": {"agree": 884, "disagree": 45, "too_close_to_tell": 17}, "mean_difference": 0.401, "mean_absolute_difference_as_percent_of_the_mean_size": 8.4, "mean_absolute_difference_in_changes_between_members_as_percent_of_their_mean_size": 22.6}, "RPBE against PBEsol": {"on_each_member's_sign": {"agree": 44, "disagree": 0}, "on_each_pair's_order": {"agree": 898, "disagree": 30, "too_close_to_tell": 18}, "mean_difference": 1.07, "mean_absolute_difference_as_percent_of_the_mean_size": 21.3, "mean_absolute_difference_in_changes_between_members_as_percent_of_their_mean_size": 16.6}}}]}